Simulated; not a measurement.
{"formula": "InI", "space_group": "Cmcm", "property": "permittivity and refractive index", "units": {}, "notes": ["The starting structure is a measured one from the Crystallography Open Database, with 4 atoms in the primitive cell.", "A method without structure_from relaxed the crystal itself. Its time sums all of its runs on this crystal, with any search of magnetic orders. A method with structure_from starts from that ground state, whose runs its time leaves out, and so does one with relaxed_again_from, which then relaxes the crystal by its own method. Runs on elements and free atoms, which many crystals share, are mostly left out too. Machines differ, so like runs' times can differ severalfold. K-points are counted before symmetry."], "caution": "Some of these results are doubtful; see the notes after them.", "calculated": {"the local density approximation": [{"method": "LDA", "program": "our DFT code", "structure_from": "LDA", "calculation": "the dielectric response", "qualified_as": {"refractive index": "of the electrons alone, at long wavelengths", "birefringence": "of the electrons alone, at long wavelengths; in size"}, "caution": "Some of these results are doubtful; see the notes after them.", "values": {"static permittivity": 41.5, "electronic permittivity": 12.3, "refractive index": 3.5, "birefringence": 0.421}, "details": {"static permittivity": "a mean over directions, with 34.9 along a, 36.1 along b and 53.6 along c of the calculated Cmcm cell", "electronic permittivity": "a mean over directions, with 11.1 along a, 11.6 along b and 14.1 along c of the calculated Cmcm cell", "refractive index": "a mean over directions, with 3.33 along a, 3.41 along b and 3.76 along c of the calculated Cmcm cell"}, "vCPU_hours": 0.91, "longest_run": "Our DFT code, LDA DFPT Γ-point phonons, permittivity and Born charges with their ground state (4 atoms, 200 k-points, 2,880-point k-mesh for the field's response in a reduced basis): 3.4 min on 16 vCPUs (Intel Xeon)", "notes_on_the_results": {"notes": ["In LDA, whose gaps are usually too narrow, the least direct gap is only 0.83 eV, so the index and the figures that follow from it may be too large."]}}], "GGAs": [{"method": "BLYP", "program": "our DFT code", "structure_from": "BLYP", "calculation": "the dielectric response", "qualified_as": {"refractive index": "of the electrons alone, at long wavelengths", "birefringence": "of the electrons alone, at long wavelengths; in size"}, "caution": "Some of these results are doubtful; see the notes after them.", "values": {"static permittivity": 26.6, "electronic permittivity": 3.34, "refractive index": 1.83, "birefringence": 0.595}, "details": {"static permittivity": "a mean over directions, with 38.5 along a, 2.27 along b and 39 along c of the calculated Cmcm cell", "electronic permittivity": "a mean over directions, with 4.01 along a, 1.98 along b and 4.01 along c of the calculated Cmcm cell", "refractive index": "a mean over directions, with 2 along a, 1.41 along b and 2 along c of the calculated Cmcm cell"}, "vCPU_hours": 0.18, "longest_run": "Our DFT code, BLYP DFPT Γ-point phonons, permittivity and Born charges with their ground state (4 atoms, 60 k-points, 120-point k-mesh for the field's response in a reduced basis): 2.7 min on 4 vCPUs (Intel Xeon)"}, {"method": "PBE", "program": "our DFT code", "structure_from": "PBE", "calculation": "the dielectric response", "qualified_as": {"refractive index": "of the electrons alone, at long wavelengths", "birefringence": "of the electrons alone, at long wavelengths; in size"}, "caution": "Some of these results are doubtful; see the notes after them.", "values": {"static permittivity": 41.8, "electronic permittivity": 8.34, "refractive index": 2.89, "birefringence": 0.15}, "details": {"static permittivity": "a mean over directions, with 42.6 along a, 27.6 along b and 55.2 along c of the calculated Cmcm cell", "electronic permittivity": "a mean over directions, with 7.96 along a, 8.24 along b and 8.83 along c of the calculated Cmcm cell", "refractive index": "a mean over directions, with 2.82 along a, 2.87 along b and 2.97 along c of the calculated Cmcm cell"}, "vCPU_hours": 0.25, "longest_run": "Our DFT code, PBE DFPT Γ-point phonons, permittivity and Born charges with their ground state (4 atoms, 160 k-points, 10×10×10 k-mesh for the field's response in a reduced basis): 3.7 min on 4 vCPUs (Intel Xeon)", "notes_on_the_results": {"notes": ["In PBE, whose gaps are usually too narrow, the least direct gap is only 1.38 eV, so the index and the figures that follow from it may be too large."]}}, {"method": "PBEsol", "program": "our DFT code", "structure_from": "PBEsol", "calculation": "the dielectric response", "qualified_as": {"refractive index": "of the electrons alone, at long wavelengths", "birefringence": "of the electrons alone, at long wavelengths; in size"}, "caution": "Some of these results are doubtful; see the notes after them.", "values": {"static permittivity": 40.7, "electronic permittivity": 11.2, "refractive index": 3.34, "birefringence": 0.348}, "details": {"static permittivity": "a mean over directions, with 35.1 along a, 35.3 along b and 51.7 along c of the calculated Cmcm cell", "electronic permittivity": "a mean over directions, with 10.2 along a, 10.8 along b and 12.6 along c of the calculated Cmcm cell", "refractive index": "a mean over directions, with 3.19 along a, 3.28 along b and 3.54 along c of the calculated Cmcm cell"}, "vCPU_hours": 1.6, "longest_run": "Our DFT code, PBEsol DFPT Γ-point phonons, permittivity and Born charges with their ground state (4 atoms, 160 k-points, 1,920-point k-mesh for the field's response in a reduced basis): 25 min on 4 vCPUs (Intel Xeon)", "notes_on_the_results": {"notes": ["In PBEsol, whose gaps are usually too narrow, the least direct gap is only 0.94 eV, so the index and the figures that follow from it may be too large."]}}, {"method": "PBEsol", "program": "our DFT code", "structure_from": "r²SCAN+rVV10", "calculation": "the electrons' response", "qualified_as": {"electronic permittivity": "on the structure from r²SCAN+rVV10", "refractive index": "on the structure from r²SCAN+rVV10, of the electrons alone, at long wavelengths", "birefringence": "on the structure from r²SCAN+rVV10, of the electrons alone, at long wavelengths; in size"}, "values": {"electronic permittivity": 10.2, "refractive index": 3.2, "birefringence": 0.256}, "details": {"electronic permittivity": "a mean over directions, with 9.46 along a, 10.1 along b and 11.1 along c of the calculated Cmcm cell", "refractive index": "a mean over directions, with 3.08 along a, 3.18 along b and 3.33 along c of the calculated Cmcm cell"}, "vCPU_hours": 1.4, "longest_run": "Our DFT code, PBEsol DFPT permittivity and Born charges with their ground state (4 atoms, 160 k-points, 2,112-point non-uniform k-mesh for the field's response in a reduced basis): 5.3 min on 16 vCPUs (Intel Xeon)"}, {"method": "revPBE", "program": "our DFT code", "structure_from": "revPBE", "calculation": "the dielectric response", "qualified_as": {"refractive index": "of the electrons alone, at long wavelengths", "birefringence": "of the electrons alone, at long wavelengths; in size"}, "caution": "Some of these results are doubtful; see the notes after them.", "values": {"static permittivity": 26.3, "electronic permittivity": 3.96, "refractive index": 1.99, "birefringence": 0.625}, "details": {"static permittivity": "a mean over directions, with 37.6 along a, 2.89 along b and 38.3 along c of the calculated Cmcm cell", "electronic permittivity": "a mean over directions, with 4.73 along a, 2.41 along b and 4.75 along c of the calculated Cmcm cell", "refractive index": "a mean over directions, with 2.18 along a, 1.55 along b and 2.18 along c of the calculated Cmcm cell"}, "vCPU_hours": 0.25, "longest_run": "Our DFT code, revPBE DFPT Γ-point phonons, permittivity and Born charges with their ground state (4 atoms, 72 k-points, 96-point k-mesh for the field's response in a reduced basis): 3.8 min on 4 vCPUs (Intel Xeon)"}, {"method": "RPBE", "program": "our DFT code", "structure_from": "RPBE", "calculation": "the dielectric response", "qualified_as": {"refractive index": "of the electrons alone, at long wavelengths", "birefringence": "of the electrons alone, at long wavelengths; in size"}, "caution": "Some of these results are doubtful; see the notes after them.", "values": {"static permittivity": 38.4, "electronic permittivity": 4.2, "refractive index": 2.05, "birefringence": 0.544}, "details": {"static permittivity": "a mean over directions, with 54 along a, 3.59 along b and 57.6 along c of the calculated Cmcm cell", "electronic permittivity": "a mean over directions, with 4.88 along a, 2.8 along b and 4.92 along c of the calculated Cmcm cell", "refractive index": "a mean over directions, with 2.21 along a, 1.67 along b and 2.22 along c of the calculated Cmcm cell"}, "vCPU_hours": 0.63, "longest_run": "Our DFT code, RPBE DFPT Γ-point phonons, permittivity and Born charges with their ground state (4 atoms, 72 k-points, 96-point k-mesh for the field's response in a reduced basis): 4.6 min on 4 vCPUs (Intel Xeon)"}], "GGAs with dispersion forces": [{"method": "PBE+D3", "program": "our DFT code", "structure_from": "PBE+D3", "calculation": "the dielectric response", "qualified_as": {"refractive index": "of the electrons alone, at long wavelengths", "birefringence": "of the electrons alone, at long wavelengths; in size"}, "caution": "Some of these results are doubtful; see the notes after them.", "values": {"static permittivity": 36.0, "electronic permittivity": 10.0, "refractive index": 3.16, "birefringence": 0.275}, "details": {"static permittivity": "a mean over directions, with 31.7 along a, 31.4 along b and 45 along c of the calculated Cmcm cell", "electronic permittivity": "a mean over directions, with 9.25 along a, 9.78 along b and 11 along c of the calculated Cmcm cell", "refractive index": "a mean over directions, with 3.04 along a, 3.13 along b and 3.32 along c of the calculated Cmcm cell"}, "vCPU_hours": 1.1, "longest_run": "Our DFT code, PBE+D3 DFPT Γ-point phonons, permittivity and Born charges with their ground state (4 atoms, 160 k-points, 1,920-point non-uniform k-mesh for the field's response in a reduced basis): 4.3 min on 16 vCPUs (AMD EPYC)", "notes_on_the_results": {"notes": ["In PBE+D3, whose gaps are usually too narrow, the least direct gap is only 1.12 eV, so the index and the figures that follow from it may be too large."]}}, {"method": "revPBE+D3", "program": "our DFT code", "structure_from": "revPBE+D3", "calculation": "the dielectric response", "qualified_as": {"refractive index": "of the electrons alone, at long wavelengths", "birefringence": "of the electrons alone, at long wavelengths; in size"}, "caution": "Some of these results are doubtful; see the notes after them.", "values": {"static permittivity": 34.1, "electronic permittivity": 10.1, "refractive index": 3.17, "birefringence": 0.3}, "details": {"static permittivity": "a mean over directions, with 29.3 along a, 30.5 along b and 42.5 along c of the calculated Cmcm cell", "electronic permittivity": "a mean over directions, with 9.23 along a, 9.82 along b and 11.1 along c of the calculated Cmcm cell", "refractive index": "a mean over directions, with 3.04 along a, 3.13 along b and 3.34 along c of the calculated Cmcm cell"}, "vCPU_hours": 1.3, "longest_run": "Our DFT code, revPBE+D3 DFPT Γ-point phonons, permittivity and Born charges with their ground state (4 atoms, 160 k-points, 1,920-point non-uniform k-mesh for the field's response in a reduced basis): 4.9 min on 16 vCPUs (Intel Xeon)", "notes_on_the_results": {"notes": ["In revPBE+D3, whose gaps are usually too narrow, the least direct gap is only 1.13 eV, so the index and the figures that follow from it may be too large."]}}], "meta-GGAs": [{"method": "r²SCAN", "program": "our DFT code", "structure_from": "r²SCAN+rVV10", "calculation": "the dielectric response", "qualified_as": {"refractive index": "of the electrons alone, at long wavelengths", "birefringence": "of the electrons alone, at long wavelengths; in size"}, "caution": "Some of these results are doubtful; see the notes after them.", "values": {"electronic permittivity": 9.1, "refractive index": 3.02, "birefringence": 0.269}, "details": {"electronic permittivity": "a mean over directions, with 8.34 along a, 9 along b and 9.97 along c of the calculated Cmcm cell", "refractive index": "a mean over directions, with 2.89 along a, 3 along b and 3.16 along c of the calculated Cmcm cell"}, "vCPU_hours": 1.0, "longest_run": "Our DFT code, r²SCAN DFPT permittivity and Born charges with their ground state (4 atoms, 160 k-points, 1,008-point non-uniform k-mesh for the field's response in a reduced basis): 8.4 min on 4 vCPUs (Intel Xeon)", "time_is_shared_with": ["r²SCAN+rVV10"], "notes_on_the_results": {"notes": ["In r²SCAN, whose gaps are usually too narrow, the least direct gap is only 1.40 eV, so the index and the figures that follow from it may be too large."]}}, {"method": "r²SCAN", "program": "our DFT code", "structure_from": "r²SCAN", "calculation": "the dielectric response", "qualified_as": {"refractive index": "of the electrons alone, at long wavelengths", "birefringence": "of the electrons alone, at long wavelengths; in size"}, "values": {"static permittivity": 49.8, "electronic permittivity": 8.2, "refractive index": 2.86, "birefringence": 0.185}, "details": {"static permittivity": "a mean over directions, with 48.3 along a, 29 along b and 72.1 along c of the calculated Cmcm cell", "electronic permittivity": "a mean over directions, with 7.67 along a, 8.2 along b and 8.73 along c of the calculated Cmcm cell", "refractive index": "a mean over directions, with 2.77 along a, 2.86 along b and 2.95 along c of the calculated Cmcm cell"}, "vCPU_hours": 0.62, "longest_run": "Our DFT code, r²SCAN DFPT Γ-point phonons, permittivity and Born charges with their ground state (4 atoms, 120 k-points, 720-point k-mesh for the field's response in a reduced basis): 2.3 min on 16 vCPUs (Intel Xeon)"}, {"method": "r²SCAN", "program": "our DFT code", "structure_from": "r²SCAN+D4", "calculation": "the dielectric response", "qualified_as": {"refractive index": "of the electrons alone, at long wavelengths", "birefringence": "of the electrons alone, at long wavelengths; in size"}, "values": {"electronic permittivity": 8.69, "refractive index": 2.95, "birefringence": 0.23}, "details": {"electronic permittivity": "a mean over directions, with 8.04 along a, 8.66 along b and 9.39 along c of the calculated Cmcm cell", "refractive index": "a mean over directions, with 2.83 along a, 2.94 along b and 3.06 along c of the calculated Cmcm cell"}, "vCPU_hours": 0.44, "longest_run": "Our DFT code, r²SCAN DFPT permittivity and Born charges with their ground state (4 atoms, 120 k-points, 720-point k-mesh for the field's response in a reduced basis): 5.8 min on 4 vCPUs (Intel Xeon)", "time_is_shared_with": ["r²SCAN+D4"]}, {"method": "r²SCAN with spin–orbit coupling", "program": "our DFT code", "structure_from": "r²SCAN+rVV10", "calculation": "an absorption spectrum with spin–orbit coupling", "qualified_as": {"electronic permittivity": "by independent particles and with the shift to HSE06's gap; a mean over directions", "refractive index": "by independent particles and with the shift to HSE06's gap, at long wavelengths; a mean over directions", "birefringence": "by independent particles and with the shift to HSE06's gap, at long wavelengths; in size"}, "values": {"electronic permittivity": 9.08, "refractive index": 3.01, "birefringence": 0.241}, "vCPU_hours": 12, "longest_run": "Our DFT code, r²SCAN+SOC single point with independent-particle optics (4 atoms, 189 k-points, 12,096-point k-mesh for the optics, 52 empty bands): 19 min on 32 vCPUs (Intel Xeon)"}, {"method": "r²SCAN+D3", "program": "our DFT code", "structure_from": "r²SCAN+D3", "calculation": "the dielectric response", "qualified_as": {"refractive index": "of the electrons alone, at long wavelengths", "birefringence": "of the electrons alone, at long wavelengths; in size"}, "caution": "Some of these results are doubtful; see the notes after them.", "values": {"static permittivity": 46.3, "electronic permittivity": 8.89, "refractive index": 2.98, "birefringence": 0.249}, "details": {"static permittivity": "a mean over directions, with 41.8 along a, 31.7 along b and 65.4 along c of the calculated Cmcm cell", "electronic permittivity": "a mean over directions, with 8.18 along a, 8.82 along b and 9.67 along c of the calculated Cmcm cell", "refractive index": "a mean over directions, with 2.86 along a, 2.97 along b and 3.11 along c of the calculated Cmcm cell"}, "vCPU_hours": 1.3, "longest_run": "Our DFT code, r²SCAN+D3 DFPT Γ-point phonons, permittivity and Born charges with their ground state (4 atoms, 160 k-points, 504-point k-mesh for the field's response in a reduced basis): 5.0 min on 16 vCPUs (Intel Xeon)", "notes_on_the_results": {"notes": ["In r²SCAN+D3, whose gaps are usually too narrow, the least direct gap is only 1.48 eV, so the index and the figures that follow from it may be too large."]}}, {"method": "r²SCAN+D4", "program": "our DFT code", "structure_from": "r²SCAN+D4", "calculation": "the dielectric response", "caution": "Some of these results are doubtful; see the notes after them.", "values": {"static permittivity": 47.2}, "details": {"static permittivity": "a mean over directions, with 43 along a, 31.4 along b and 67.1 along c of the calculated Cmcm cell"}, "vCPU_hours": 0.44, "longest_run": "Our DFT code, r²SCAN DFPT permittivity and Born charges with their ground state (4 atoms, 120 k-points, 720-point k-mesh for the field's response in a reduced basis): 5.8 min on 4 vCPUs (Intel Xeon)", "time_is_shared_with": ["r²SCAN"]}, {"method": "r²SCAN+rVV10", "program": "our DFT code", "structure_from": "r²SCAN+rVV10", "calculation": "the dielectric response", "caution": "Some of these results are doubtful; see the notes after them.", "values": {"static permittivity": 44.3}, "details": {"static permittivity": "a mean over directions, with 39.1 along a, 32.1 along b and 61.7 along c of the calculated Cmcm cell"}, "vCPU_hours": 1.0, "longest_run": "Our DFT code, r²SCAN DFPT permittivity and Born charges with their ground state (4 atoms, 160 k-points, 1,008-point non-uniform k-mesh for the field's response in a reduced basis): 8.4 min on 4 vCPUs (Intel Xeon)", "time_is_shared_with": ["r²SCAN"], "notes_on_the_results": {"notes": ["In r²SCAN, whose gaps are usually too narrow, the least direct gap is only 1.40 eV, so the index and the figures that follow from it may be too large."]}}, {"method": "r²SCAN+rVV10", "program": "VASP 6.6.1", "structure_from": "r²SCAN+rVV10", "calculation": "the dielectric response", "qualified_as": {"refractive index": "of the electrons alone, at long wavelengths", "birefringence": "of the electrons alone, at long wavelengths; in size"}, "notes": ["VASP calculated the response to a field from finite fields, and the vibrations at Γ from displacements in r²SCAN+rVV10, for the crystal as our DFT code relaxed it."], "values": {"static permittivity": 43.5, "electronic permittivity": 9.18, "refractive index": 3.03, "birefringence": 0.27}, "details": {"static permittivity": "a mean over directions, with 38.4 along a, 32 along b and 60.2 along c of the calculated Cmcm cell", "electronic permittivity": "a mean over directions, with 8.41 along a, 9.1 along b and 10 along c of the calculated Cmcm cell", "refractive index": "a mean over directions, with 2.9 along a, 3.02 along b and 3.17 along c of the calculated Cmcm cell"}}, {"method": "r²SCAN+rVV10 with independent particles and r²SCAN+rVV10's gap", "program": "our DFT code", "structure_from": "r²SCAN+rVV10", "calculation": "an absorption spectrum", "qualified_as": {"electronic permittivity": "a mean over directions", "refractive index": "at long wavelengths; a mean over directions", "birefringence": "at long wavelengths; in size"}, "values": {"electronic permittivity": 9.37, "refractive index": 3.06, "birefringence": 0.261}, "vCPU_hours": 0.12, "longest_run": "Our DFT code, r²SCAN+rVV10 single point with independent-particle optics (4 atoms, 120 k-points, 26 empty bands): 97 s on 4 vCPUs (Intel Xeon)"}], "hybrid functionals": [{"method": "B3LYP", "program": "our DFT code", "structure_from": "B3LYP", "calculation": "the dielectric response", "qualified_as": {"refractive index": "of the electrons alone, at long wavelengths", "birefringence": "of the electrons alone, at long wavelengths; in size"}, "caution": "Some of these results are doubtful; see the notes after them.", "values": {"static permittivity": 22.0, "electronic permittivity": 3.24, "refractive index": 1.8, "birefringence": 0.532}, "details": {"static permittivity": "a mean over directions, with 33.5 along a, 2.42 along b and 30.1 along c of the calculated Cmcm cell", "electronic permittivity": "a mean over directions, with 3.85 along a, 2.05 along b and 3.82 along c of the calculated Cmcm cell", "refractive index": "a mean over directions, with 1.96 along a, 1.43 along b and 1.96 along c of the calculated Cmcm cell"}, "vCPU_hours": 18, "longest_run": "Our DFT code, B3LYP DFPT permittivity and Born charges with their ground state (4 atoms, 24 k-points): 17 min on 16 vCPUs (Intel Xeon)"}, {"method": "HSE06", "program": "our DFT code", "structure_from": "HSE06", "calculation": "the dielectric response", "qualified_as": {"refractive index": "of the electrons alone, at long wavelengths", "birefringence": "of the electrons alone, at long wavelengths; in size"}, "values": {"static permittivity": 40.8, "electronic permittivity": 7.53, "refractive index": 2.74, "birefringence": 0.151}, "details": {"static permittivity": "a mean over directions, with 40.4 along a, 27.5 along b and 54.5 along c of the calculated Cmcm cell", "electronic permittivity": "a mean over directions, with 7.1 along a, 7.55 along b and 7.93 along c of the calculated Cmcm cell", "refractive index": "a mean over directions, with 2.66 along a, 2.75 along b and 2.82 along c of the calculated Cmcm cell"}, "vCPU_hours": 6.2, "longest_run": "Our DFT code, HSE06 DFPT permittivity and Born charges with their ground state (4 atoms, 36 k-points, 672-point k-mesh for the field's response in a reduced basis, 18-point k-mesh for the exact exchange in that response): 7.3 min on 32 vCPUs (AMD EPYC)"}, {"method": "HSE06", "program": "our DFT code", "structure_from": "r²SCAN+rVV10", "calculation": "the electrons' response", "qualified_as": {"electronic permittivity": "on the structure from r²SCAN+rVV10", "refractive index": "on the structure from r²SCAN+rVV10, of the electrons alone, at long wavelengths", "birefringence": "on the structure from r²SCAN+rVV10, of the electrons alone, at long wavelengths; in size"}, "values": {"electronic permittivity": 8.72, "refractive index": 2.95, "birefringence": 0.247}, "details": {"electronic permittivity": "a mean over directions, with 8 along a, 8.7 along b and 9.46 along c of the calculated Cmcm cell", "refractive index": "a mean over directions, with 2.83 along a, 2.95 along b and 3.08 along c of the calculated Cmcm cell"}, "vCPU_hours": 19, "longest_run": "Our DFT code, HSE06 DFPT permittivity and Born charges with their ground state (4 atoms, 75 k-points): 23 min on 16 vCPUs (Intel Xeon)"}, {"method": "HSE06+D3", "program": "our DFT code", "structure_from": "HSE06+D3", "calculation": "the dielectric response", "qualified_as": {"refractive index": "of the electrons alone, at long wavelengths", "birefringence": "of the electrons alone, at long wavelengths; in size"}, "values": {"static permittivity": 36.1, "electronic permittivity": 9.49, "refractive index": 3.08, "birefringence": 0.329}, "details": {"static permittivity": "a mean over directions, with 29.1 along a, 32.2 along b and 46.9 along c of the calculated Cmcm cell", "electronic permittivity": "a mean over directions, with 8.56 along a, 9.32 along b and 10.6 along c of the calculated Cmcm cell", "refractive index": "a mean over directions, with 2.93 along a, 3.05 along b and 3.26 along c of the calculated Cmcm cell"}, "vCPU_hours": 38, "longest_run": "Our DFT code, HSE06 DFPT permittivity and Born charges with their ground state (4 atoms, 256 k-points, 2,880-point k-mesh for the field's response in a reduced basis, 3×3×3 k-mesh for the exact exchange in that response): 51 min on 32 vCPUs (Intel Xeon)"}, {"method": "HSEsol", "program": "our DFT code", "structure_from": "HSEsol", "calculation": "the dielectric response", "qualified_as": {"refractive index": "of the electrons alone, at long wavelengths", "birefringence": "of the electrons alone, at long wavelengths; in size"}, "values": {"static permittivity": 41.3, "electronic permittivity": 9.17, "refractive index": 3.03, "birefringence": 0.277}, "details": {"static permittivity": "a mean over directions, with 35.2 along a, 34.1 along b and 54.6 along c of the calculated Cmcm cell", "electronic permittivity": "a mean over directions, with 8.37 along a, 9.1 along b and 10.1 along c of the calculated Cmcm cell", "refractive index": "a mean over directions, with 2.89 along a, 3.02 along b and 3.17 along c of the calculated Cmcm cell"}, "vCPU_hours": 17, "longest_run": "Our DFT code, HSEsol DFPT permittivity and Born charges with their ground state (4 atoms, 256 k-points, 2,880-point k-mesh for the field's response in a reduced basis, 3×3×3 k-mesh for the exact exchange in that response): 21 min on 32 vCPUs (AMD EPYC)"}, {"method": "PBE0", "program": "our DFT code", "structure_from": "PBE0", "calculation": "the dielectric response", "qualified_as": {"refractive index": "of the electrons alone, at long wavelengths", "birefringence": "of the electrons alone, at long wavelengths; in size"}, "caution": "Some of these results are doubtful; see the notes after them.", "values": {"static permittivity": 40.4, "electronic permittivity": 7.38, "refractive index": 2.72, "birefringence": 0.147}, "details": {"static permittivity": "a mean over directions, with 39.5 along a, 27.4 along b and 54.4 along c of the calculated Cmcm cell", "electronic permittivity": "a mean over directions, with 6.96 along a, 7.43 along b and 7.76 along c of the calculated Cmcm cell", "refractive index": "a mean over directions, with 2.64 along a, 2.73 along b and 2.79 along c of the calculated Cmcm cell"}, "vCPU_hours": 8.7, "longest_run": "Our DFT code, PBE0 DFPT permittivity and Born charges with their ground state (4 atoms, 162 k-points): 6.6 min on 32 vCPUs (Intel Xeon)", "notes_on_the_results": {"notes": ["The field's k-mesh was a little too coarse. So the response is corrected by two thirds of the change that r²SCAN shows from that mesh to a converged one, since HSE06's electronic permittivity changed by about that share in our tests."]}}, {"method": "r²SCAN+rVV10 with independent particles and HSE06's gap", "program": "our DFT code", "structure_from": "r²SCAN+rVV10", "calculation": "an absorption spectrum", "qualified_as": {"electronic permittivity": "a mean over directions", "refractive index": "at long wavelengths; a mean over directions", "birefringence": "at long wavelengths; in size"}, "values": {"electronic permittivity": 8.94, "refractive index": 2.99, "birefringence": 0.239}, "vCPU_hours": 0.45, "longest_run": "Our DFT code, r²SCAN+rVV10 single point with independent-particle optics (4 atoms, 120 k-points, 26 empty bands): 82 s on 4 vCPUs (Intel Xeon)"}, {"method": "r²SCAN0", "program": "our DFT code", "structure_from": "r²SCAN0", "calculation": "the dielectric response", "qualified_as": {"refractive index": "of the electrons alone, at long wavelengths", "birefringence": "of the electrons alone, at long wavelengths; in size"}, "caution": "Some of these results are doubtful; see the notes after them.", "values": {"static permittivity": 48.0, "electronic permittivity": 7.21, "refractive index": 2.69, "birefringence": 0.155}, "details": {"static permittivity": "a mean over directions, with 46.9 along a, 26.1 along b and 71 along c of the calculated Cmcm cell", "electronic permittivity": "a mean over directions, with 6.75 along a, 7.3 along b and 7.59 along c of the calculated Cmcm cell", "refractive index": "a mean over directions, with 2.6 along a, 2.7 along b and 2.75 along c of the calculated Cmcm cell"}, "vCPU_hours": 8.4, "longest_run": "Our DFT code, r²SCAN0 DFPT Γ-point phonons with their ground state (4 atoms, 162 k-points): 7.3 min on 32 vCPUs (Intel Xeon)", "notes_on_the_results": {"notes": ["The field's k-mesh was a little too coarse. So the response is corrected by two thirds of the change that r²SCAN shows from that mesh to a converged one, since HSE06's electronic permittivity changed by about that share in our tests."]}}, {"method": "r²SCANh", "program": "our DFT code", "structure_from": "r²SCANh", "calculation": "the dielectric response", "qualified_as": {"refractive index": "of the electrons alone, at long wavelengths", "birefringence": "of the electrons alone, at long wavelengths; in size"}, "caution": "Some of these results are doubtful; see the notes after them.", "values": {"static permittivity": 49.5, "electronic permittivity": 7.73, "refractive index": 2.78, "birefringence": 0.168}, "details": {"static permittivity": "a mean over directions, with 48.9 along a, 27.6 along b and 71.9 along c of the calculated Cmcm cell", "electronic permittivity": "a mean over directions, with 7.24 along a, 7.78 along b and 8.17 along c of the calculated Cmcm cell", "refractive index": "a mean over directions, with 2.69 along a, 2.79 along b and 2.86 along c of the calculated Cmcm cell"}, "vCPU_hours": 9.0, "longest_run": "Our DFT code, r²SCANh DFPT permittivity and Born charges with their ground state (4 atoms, 162 k-points): 7.6 min on 32 vCPUs (AMD EPYC)", "notes_on_the_results": {"notes": ["The field's k-mesh was a little too coarse. So the response is corrected by two thirds of the change that r²SCAN shows from that mesh to a converged one, since HSE06's electronic permittivity changed by about that share in our tests."]}}], "GW and the Bethe–Salpeter equation": [{"method": "r²SCAN+rVV10 with independent particles and G₀W₀'s gap", "program": "our DFT code", "structure_from": "r²SCAN+rVV10", "calculation": "an absorption spectrum", "qualified_as": {"electronic permittivity": "a mean over directions", "refractive index": "at long wavelengths; a mean over directions", "birefringence": "at long wavelengths; in size"}, "notes": ["A shift to G₀W₀'s gap, with no excitons to draw the absorption back down, tends to make the index and its dispersion too low, most where the gap is wide."], "values": {"electronic permittivity": 8.11, "refractive index": 2.85, "birefringence": 0.201}, "vCPU_hours": 4.7, "longest_run": "Our DFT code, G₀W₀@r²SCAN quasiparticle energies with their ground state (4 atoms, 162 k-points, 357 bands, 100 eV screening cutoff): 14 min on 16 vCPUs (Intel Xeon)"}]}, "notes_on_the_results": {"notes_on_several_methods": [{"methods": ["BLYP", "revPBE", "RPBE", "B3LYP"], "note": "Its relaxation moved far from the starting structure, so its bonding may differ from the real crystal's."}, {"methods": ["r²SCAN in our DFT code, on the structure from r²SCAN", "r²SCAN in our DFT code, on the structure from r²SCAN+D4", "r²SCAN+D4", "r²SCAN0", "r²SCANh"], "note": "The lowest frequency is too near zero to tell whether the crystal would distort, since for such a vibration a real one under 20 cm⁻¹ can't be told from an imaginary one."}]}}